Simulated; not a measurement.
{"formula": "I3Cl", "space_group": "Cmc2_1", "property": "spin–orbit splittings at the band edges", "method": {"name": "r²SCAN with spin–orbit coupling", "program": "dft", "known_error": "In our tests on 11 semiconductors with no atom heavier than tellurium, r²SCAN's split-off energies were typically 5% under the measured ones (in Carrier and Wei, arXiv:cond-mat/0403409), while its gaps are usually too narrow, and its spin splittings have had only one test against measurement (Sakano et al., arXiv:1205.3005)."}, "notes": ["The bands, and so the gap, were made self-consistent with spin–orbit coupling, with no atom moved.", "Coordinates of k are in the reciprocal axes of the conventional cell.", "The remaining notes are on the crystal's structure and ground state.", "The gap of a halide in r²SCAN+rVV10 is typically 25 to 35% too narrow, by our tests."], "caution": "The crystal's structure or ground state is in some doubt; see the notes after the results.", "structure": {"cell": {"a": 7.537, "b": 11.731, "c": 8.454}, "sites": [["I", "4a", 0, -0.0026, 0], ["I", "4a", 0, 0.1704, 0.2438], ["I", "4a", 0, 0.4945, 0.7926], ["Cl", "4a", 0, 0.3739, 0.545]], "relaxed_in": "r²SCAN+rVV10", "starting_structure": "a calculated one, made by putting other elements into a structure from the Materials Project or the Crystallography Open Database and relaxing it with the learned potential PET-OMat"}, "values": {"r²SCAN_gap_without_the_coupling_eV": 1.28, "r²SCAN_gap_with_the_coupling_eV": 1.23, "valence_top_at": "near k = (0, 0.75, 0)", "conduction_bottom_at": "near k = (0, 0.42, 0)", "valence_spin_splitting_meV": 5, "valence_spin_splitting_coefficient_α_eV_Å": 0.1, "conduction_spin_splitting_meV": 4}, "ground_state": {"method": "r²SCAN+rVV10", "program": "dft", "energy_above_hull_meV_per_atom": 81, "magnetic_order": "none"}, "notes_on_the_results": {"notes": ["Without the coupling, neither edge is a threefold level that lies clear of the other bands, so no split-off energy is given.", "Spins at the valence edge: the band's two branches lie 5.3 meV apart. The edge lies 0.134 Å⁻¹ from the zone-boundary point k = (0, 1, 0), where time reversal makes them meet, and 2.5 meV higher than the band there. Near that point they part by 2αk, with a linear coefficient α of 0.10 eV Å along [1 0 0] and next to nothing across it. The edge was found in a direction in which α is under 0.05 eV Å. The spins keep mostly to one axis, along [0 1 0]. Their component along it makes up 95% of their squared length, with each direction of k weighted by its splitting squared. Rashba's pattern makes up 27% of the spins' squared length, with the same weights.", "Spins at the conduction edge: the band's two branches lie 3.7 meV apart. The edge is a valley away from the k-points at which time reversal makes them meet, so it has no linear coefficient. Of such points the band comes nearest to the edge at Γ, 52 meV higher, near which its branches part by 2αk, with α of 0.07 eV Å along [0 1 0] and next to nothing across it.", "The remaining notes are on the crystal's structure and ground state.", "The crystal's relaxation moved far from the starting structure.", "The crystal lies 81 meV per atom above another structure of this formula, one built by analogy in space group Pmmn."]}, "run_times": {"this_property": ["r²SCAN single point, 2 runs (8 atoms): 10 s (36 k-points) and 20 s (128 k-points) on 4 vCPUs (Intel Xeon).", "r²SCAN single point with band energies, 2 runs (8 atoms, 36 k-points): 20 s (bands at 23 k-points) and 29 s (bands at 45 k-points) on 4 vCPUs (Intel Xeon).", "r²SCAN+SOC single point with band energies (8 atoms, 36 k-points, with a search for the band edges over many further k-points): 65 s on 16 vCPUs (Intel Xeon).", "Together these used 23 vCPU-minutes."]}}